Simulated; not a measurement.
{"formula": "Ba6RhAu", "space_group": "C2/m", "property": "one free layer's structure and bands, and the energy to peel it off the crystal", "method": {"name": "r²SCAN+rVV10", "program": "dft", "known_error": "In our tests its exfoliation energies lay within the wide scatter of measurements for three crystals and 35% under the one measurement for a fourth, and of gapless layers only graphene has been compared, whose work function it put 0.3 eV too low."}, "notes": ["The layer's values leave out spin–orbit coupling.", "The layer was relaxed with about 14 Å of vacuum between its images, keeping its symmetry, and wasn't tested for distortions or unstable vibrations. Its cell is converged to about 0.3% by its stress, with any steps made between relaxations in fixed cells.", "The space group and the ground state are the bulk crystal's, as are the sizes of the errors in the later notes, though their warnings about the method hold for the layer too."], "caution": "Some of these results are doubtful; see the notes after them.", "structure": {"free_layer": {"layer_group_in_its_standard_setting": "cmmm", "cell": {"a": 7.765, "b": 7.765, "gamma": 105.76}, "columns": ["element", "x", "y", "height_Å"], "atoms": [["Ba", 0.2368, 0.2368, -2.105], ["Ba", 0.7632, 0.7632, -2.105], ["Ba", 0.2427, 0.7573, 0.0], ["Ba", 0.7573, 0.2427, 0.0], ["Ba", 0.2368, 0.2368, 2.105], ["Ba", 0.7632, 0.7632, 2.105], ["Rh", 0.0, 0.0, 0.0], ["Au", 0.5, 0.5, 0.0]], "relaxed_in": "r²SCAN+rVV10"}, "bulk_crystal": {"cell": {"a": 7.833, "b": 13.593, "c": 7.807, "beta": 107.62}, "sites": [["Ba", "4i", 0.2477, 0, 0.7659], ["Ba", "8j", 0.2305, 0.1569, 0.2427], ["Rh", "2a", 0, 0, 0], ["Au", "2d", 0, 0.5, 0.5]], "relaxed_in": "r²SCAN+rVV10", "starting_structure": "a calculated one from the Open Quantum Materials Database"}}, "values": {"exfoliation_energy_meV_per_Å2": 36.5, "exfoliation_energy_meV_per_atom": 266, "layer_band_gap_eV": 0.0, "layer_states_at_fermi_level_per_eV_per_atom": 0.87, "layer_work_function_eV": 2.33, "layer_magnetic_order": "none", "layer_thickness_between_outermost_nuclei_Å": 4.21, "layer_strain_when_freed_percent": {"least": -1.9, "greatest": 1.5}, "layer_spacing_in_the_crystal_Å": 6.8, "shortest_contact_between_layers_Å": 4.64}, "ground_state": {"method": "r²SCAN+rVV10", "program": "dft", "energy_above_hull_meV_per_atom": 4, "magnetic_order": "none"}, "notes_on_the_results": {"notes": ["Those differ slightly, which adds to the error of any difference between the runs, and can by itself fail a check.", "The shortest contact between the crystal's layers is Ba–Ba, which may be partly a chemical bond, unlike those in the van der Waals crystals of our tests."]}, "run_times": {"this_property": ["r²SCAN+rVV10 single point, 5 runs (8 atoms, 490 k-points): 27 to 48 s each on 16 vCPUs, summing to 2.9 min.", "r²SCAN+rVV10 single point, 3 runs (8 atoms, 49 k-points, cell with vacuum): from 36 s to 3.3 min (spin-polarised) on 16 vCPUs (AMD EPYC), summing to 6.2 min.", "r²SCAN+rVV10 single point (8 atoms, 49 k-points, cell with vacuum): 69 s on 4 vCPUs (Intel Xeon).", "r²SCAN+rVV10 relaxation in a fixed cell, 6 runs (8 atoms, 49 k-points, cell with vacuum): from 44 s (2 steps) to 71 s (4 steps) on 16 vCPUs (AMD EPYC), summing to 5.8 min.", "r²SCAN+rVV10 single point with band energies (8 atoms, 49 k-points, bands at 68 k-points, cell with vacuum): 28 s on 16 vCPUs (AMD EPYC).", "Together these used 4.2 vCPU-hours."]}}